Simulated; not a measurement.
{"formula": "BaLaRh2Sb2", "space_group": "P-3m1", "property": "relaxed structure and formation energy", "method": {"name": "r²SCAN+rVV10", "program": "dft"}, "notes": ["A learned potential took the relaxation's first steps, and DFT finished it. No distortion of lower symmetry was looked for, except any that an order of spins or orbitals brings, so the crystal may be unstable against one.", "The values with spin–orbit coupling rest on a further run, with no atom moved and the spins started along c. All the others leave it out.", "The hull is built from a list of measured and predicted phases of these elements, in the same method. Most of those were relaxed by a learned potential and then loosely by DFT, which in a few left the potential's cell as it was.", "In our tests the cohesive energies of 22 transition metals missed by 0.4 eV per atom on average, and a compound carries its elements' errors in proportion.", "The states at the Fermi level are averaged over about 0.1 eV.", "Our list of phases has no other structure of this formula, so none was compared."], "caution": "Some of these results are doubtful; see the notes after them.", "values": {"formation_energy_eV_per_atom": -0.925, "energy_above_hull_meV_per_atom": 95, "cohesive_energy_eV_per_atom": 4.87, "band_gap_eV": 0.0, "states_at_fermi_level_per_eV_per_atom": 0.76, "unenhanced_sommerfeld_coefficient_mJ_per_K2_per_mol_of_atoms": 1.8, "density_g_per_cm3": 7.49, "volume_Å3_per_atom": 26.83, "magnetic_order": "antiferromagnetic", "kind_of_order_is_decided_in_this_method": true, "net_moment_μB_per_formula_unit": 0.0, "formation_energy_with_spin_orbit_eV_per_atom": -0.925, "band_gap_with_spin_orbit_eV": 0.0, "states_at_fermi_level_with_spin_orbit_per_eV_per_atom": 0.81, "dimensions_of_bonding": 3, "is_polar": false, "nearest_neighbours_Å": {"Rh–Sb": 2.6, "La–Rh": 3.29, "Ba–Sb": 3.55}, "neighbours": {"Ba": "6 Sb at 3.55 Å and 6 Rh at 3.66 Å", "La": "6 Rh at 3.29 Å and 6 Sb at 3.39 Å", "Rh": "3 Sb at 2.60 Å, 3 La at 3.29 Å and 3 Ba at 3.66 Å", "Sb": "3 Rh at 2.60 Å, 3 La at 3.39 Å and 3 Ba at 3.55 Å"}, "lowest_mixture_of_other_formulas": [{"formula": "LaRh3Sb2", "space_group": "C2/m", "share_of_atoms": 0.522, "formation_energy_eV_per_atom": -0.823, "structure_is_from": "Alexandria"}, {"formula": "Ba3LaSb3", "space_group": "R3c", "share_of_atoms": 0.304, "formation_energy_eV_per_atom": -1.398, "structure_is_from": "our own calculations"}, {"formula": "LaRh2", "space_group": "Fd-3m", "share_of_atoms": 0.109, "formation_energy_eV_per_atom": -0.729, "structure_is_from": "the Materials Project"}, {"formula": "Ba5Sb4", "space_group": "Cmce", "share_of_atoms": 0.065, "formation_energy_eV_per_atom": -1.316, "structure_is_from": "the Materials Project"}], "energy_above_that_mixture_meV_per_atom": 95}, "structure": {"cell": {"a": 4.492, "c": 9.211}, "sites": [["Ba", "1a", 0, 0, 0], ["La", "1b", 0, 0, 0.5], ["Rh", "2d", "1/3", "2/3", 0.2804], ["Sb", "2d", "1/3", "2/3", 0.7365]], "relaxed_in": "r²SCAN+rVV10", "before_relaxation": {"source": "a calculated one from the Alexandria database", "space_group": "P-3m1", "cell": {"a": 4.531, "c": 9.287}, "sites": [["Ba", "1a", 0, 0, 0], ["La", "1b", 0, 0, 0.5], ["Rh", "2d", "1/3", "2/3", 0.2827], ["Sb", "2d", "1/3", "2/3", 0.7349]]}}, "notes_on_the_results": {"notes": ["The formation energy is relative to bcc Ba, double hcp La, fcc Rh and rhombohedral Sb.", "DFT often gives a metal weak moments that the real one lacks, so this one's may not be real."], "on_the_method": {"known_error": "On compounds with a large volume per atom in our tests, it missed measured formation enthalpies by 0.06 eV per atom and volumes by 1.7% on average. Its competing phases and elements may have used any of our builds. Put on one zero, their energies agreed within 0.13 meV per atom in nine of ten, but about one magnetic run in fifty ended in another state."}}, "run_times": {"relaxation_and_ground_state": ["The learned potential PET-MAD, first guess at the structure, which DFT may not use (6 atoms): 15 s on 4 vCPUs (AMD EPYC).", "r²SCAN+rVV10 single point, 5 runs (6 atoms): from 6 s (75 k-points, spin-polarised) to 25 s (243 k-points, spin-polarised, light settings) on 4 vCPUs (AMD EPYC), summing to 84 s.", "r²SCAN+rVV10 single point, 8 runs (spin-polarised): from 8 s (12 atoms, 128 k-points, light settings) to 15 s (12 atoms, 288 k-points) on 16 vCPUs (AMD EPYC), summing to 94 s.", "r²SCAN+rVV10 relaxation, 2 runs (spin-polarised): 19 s (6 atoms, 243 k-points, 6 steps) and 25 s (12 atoms, 288 k-points, 4 steps) on 16 vCPUs (AMD EPYC).", "r²SCAN+rVV10 single point with band energies (12 atoms, 288 k-points, bands at 111 k-points, spin-polarised): 37 s on 16 vCPUs (AMD EPYC).", "r²SCAN+rVV10 single point with density of states (12 atoms, 98 k-points, 784-point k-mesh for the density of states, spin-polarised): 24 s on 16 vCPUs (AMD EPYC).", "r²SCAN+rVV10+SOC single point with density of states (12 atoms, 98 k-points, 784-point k-mesh for the density of states): 59 s on 16 vCPUs (AMD EPYC).", "Together these used 75 vCPU-minutes."]}}